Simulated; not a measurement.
{"title": "Cl* + H* → HCl(g), at the two atoms of one dimer (Ge–Cl and Si–H) on otherwise H-covered Ge(001)-2×1", "sort": "recombinative desorption", "process": "epitaxy on Ge from the vapour, or its doping, pretreatment or contamination", "equation": "Cl* + H* → HCl(g)", "surface": "H-covered Ge(001)-2×1: rows of dimers, eight to a cell. Each dangling bond bears H, except at the reacting site. The site is the two atoms of one dimer (Ge and Si), of which the first bears Cl and the second H. In the equation, * marks a group on the surface.", "series": [{"series": "recombinative desorption, as the site's atoms change (reaction: Cl* + H* → HCl(g); crystal: Ge; face: (001)-2×1; cover of the other sites: H; site: the two atoms of one dimer)", "what_changes": "the site's atoms", "here": "at the two atoms of one dimer (Ge–Cl and Si–H)"}, {"series": "recombinative desorption, as the reaction changes (crystal: Ge; face: (001)-2×1; cover of the other sites: H; site: the two atoms of one dimer; site's atoms: Ge and Si)", "what_changes": "the reaction", "here": "Cl* + H* → HCl(g), at the two atoms of one dimer (Ge–Cl and Si–H)"}, {"series": "recombinative desorption, as the cover of the other sites changes (reaction: Cl* + H* → HCl(g); crystal: Ge; face: (001)-2×1; at the two atoms of one dimer (Ge–Cl and Si–H))", "what_changes": "the cover of the other sites", "here": "H"}, {"series": "recombinative desorption, as the site changes (reaction: Cl* + H* → HCl(g); crystal: Ge; face: (001)-2×1; cover of the other sites: H; site's atoms: Ge and Si)", "what_changes": "the site", "here": "at the two atoms of one dimer (Ge–Cl and Si–H)"}], "method": {"slab": "The slab has 7 atomic layers, and was built at the bulk's r²SCAN+rVV10 lattice constants. Its lowest two layers are held, as is the underside's ending of H. The top's reconstruction and cover were chosen, and weren't tested against others. For this record DFT relaxed all but the 64 held atoms of the slab's 160 (Ge₁₁₁SiH₄₇Cl), in a periodic cell of 16.00 by 16.00 Å at 90° (2.56 nm²) that is 25 Å high.", "dft": "Plane-wave PAW DFT in our DFT code, with a cutoff of 510 eV (around which the plane waves fade out), the single k-point (0.25, 0.25), Gaussian smearing of 0.02 eV and a dipole correction. Each gas is one molecule in a box, at the same cutoff. Structures were converged on r²SCAN+rVV10's own forces, to 0.03 eV/Å unless a doubt says otherwise, by our optimiser, in which a learned potential only chooses the next point. Each energy is then a single point with a search for lower electronic states, magnetic ones included. The values in HSE06-D3(BJ), rev-vdW-DF2 and RPBE are such single points on r²SCAN+rVV10's structures, and not those methods' own minima or saddles. RPBE has no dispersion term, so can put a state that dispersion binds, as it does a large adsorbed molecule, far too high.", "search": "Paths were searched with the potential PET-MAD (PET-MAD-S 1.6, learned from r²SCAN without spin), with D3(BJ) added. From 3 choices of reacting atoms it relaxed 189 poses with the bonds half made, tried to climb from 3 of them to saddles, and drove the bonds from 20 other starts, and found 14 paths, repeats included. 2 of the lowest paths were then tried in DFT. The record gives one that runs downhill from the gas if there is one, and otherwise the lowest, preferring those without side reactions. Each saddle has a negative curvature in DFT, and was followed down on both sides. A lower path, or another reaction altogether, may exist.", "clusters": "A value “on a cluster” is the slab's in HSE06-D3(BJ), plus the named method's less HSE06-D3(BJ)'s on H13ClGe8Si, which is cut from each structure around the reacting atoms, with H on its 12 cut bonds. A gas is its own cluster. Those runs are our DFT code's, all-electron and scalar-relativistic, with the functionals in x2c-TZVPPall with added diffuse functions, and with no counterpoise correction. Whatever the cluster leaves out, such as most of a molecule's binding by dispersion, stays the hybrid's. As a test of the cut, the change from r²SCAN+rVV10 to HSE06-D3(BJ) in the barrier differs by 0.02 eV between cluster and slab, or 1% of that value.", "zero_point_terms": "They are harmonic, from the vibrations of 8 atoms at and around the reacting bonds, with all the others held. Each is for r²SCAN+rVV10's own states, and needn't suit a method whose value is between others."}, "known_errors": ["This sort of step missed our check against measurements. Against 6 measured barriers to the desorption of H₂ from Si, Ge and diamond, and of HCl and HBr from Ge, with zero-point terms added and the lowest of our mechanisms for each, r²SCAN+rVV10 was off by 0.33 eV on average (15% of their mean size), and too high in 4. On the same structures the error was 0.34 eV (15%) in HSE06-D3(BJ), 0.43 eV (19%) in rev-vdW-DF2, 0.49 eV (21%) in RPBE. Of 8 differences over 0.3 eV between those cases, r²SCAN+rVV10 had the right sign in 8, and was off by 0.63 eV (39%) on average. Most of the references rest on desorption peaks with an assumed prefactor, and are uncertain by about 15%. The largest misses, on diamond, are each for one mechanism. ", "In 94 random steps of this kind, a second search with two to four times the tries found a path more than 0.1 eV lower, or one with no barrier, in 6, where barriers averaged 1.0 eV. Six slower ones hadn't ended, and neither search can find a mechanism that wasn't among its routes.", "On our structures, mostly of non-metals, VASP's single points repeated 133 of r²SCAN+rVV10's barriers to 0.008 eV on average (1% of their mean size), and 159 reaction energies to 0.012 eV (1%). A finer k-mesh moved such values by under 0.01 eV on average (under 1%), and by 0.17 eV at most.", "Energies are electronic ones, extrapolated to no smearing, with no zero-point, thermal or entropy terms and no spin–orbit coupling. They hold for this slab and coverage, and the slab's size wasn't varied for this case."], "doubts": ["Some of these results are doubtful; see the notes after them."], "reacting_bonds": {"site_and_mechanism": "the two groups join and leave", "bonds_to_form": ["Cl160–H159"], "bonds_to_break": ["Si12–H159"], "pairs_that_the_search_drew_together": ["Si12–Cl160"], "bonds_free_to_break_or_stay": ["Ge11–Cl160"]}, "outcome": "One saddle was found on the path. The path's largest rise is from the surface before the step to the products apart.", "values": [{"quantity": "barrier", "definition": "The energy of the saddle less that of the surface before the step.", "eV": {"r²SCAN+rVV10": 2.33, "HSE06-D3(BJ)": 2.26, "rev-vdW-DF2": 2.01, "RPBE": 1.98, "ωB97M-V on a cluster": 2.33}, "agreement": "The slab's 3 methods with dispersion span 0.32 eV, or 14% of r²SCAN+rVV10's value.", "zero_point_term_to_add_eV": {"r²SCAN+rVV10": -0.04}}, {"quantity": "reverse barrier", "definition": "The energy of the saddle less that of the path's end.", "eV": {"r²SCAN+rVV10": 0.01, "HSE06-D3(BJ)": 0.02, "rev-vdW-DF2": 0.02, "RPBE": 0.0, "ωB97M-V on a cluster": 0.02}, "agreement": "The slab's 3 methods with dispersion span 0.01 eV.", "zero_point_term_to_add_eV": {"r²SCAN+rVV10": -0.01}}, {"quantity": "largest rise", "definition": "Each method's own largest rise from one state to a later one, between the reactants and the products, among the states that it calculated. In r²SCAN+rVV10 it's from the surface before the step to the products apart.", "eV": {"r²SCAN+rVV10": 2.46, "HSE06-D3(BJ)": 2.41, "rev-vdW-DF2": 2.09, "RPBE": 1.99, "ωB97M-V on a cluster": 2.5}, "agreement": "The slab's 3 methods with dispersion span 0.37 eV, or 15% of r²SCAN+rVV10's value.", "zero_point_term_to_add_eV": {"r²SCAN+rVV10": -0.07}}, {"quantity": "reaction energy", "definition": "The energy of the products apart less that of the surface before the step. It's negative where the step releases energy. The surface after is the lowest of 3 relaxed forms.", "eV": {"r²SCAN+rVV10": 2.46, "HSE06-D3(BJ)": 2.41, "rev-vdW-DF2": 2.09, "RPBE": 1.82, "ωB97M-V on a cluster": 2.5}, "agreement": "The slab's 3 methods with dispersion agree on the sign, and span 0.37 eV, or 15% of r²SCAN+rVV10's value. RPBE, without dispersion, has the same sign as r²SCAN+rVV10.", "zero_point_term_to_add_eV": {"r²SCAN+rVV10": -0.07}}, {"quantity": "reaction energy before anything leaves", "definition": "The energy of the path's end less that of the surface before the step.", "eV": {"r²SCAN+rVV10": 2.32, "HSE06-D3(BJ)": 2.24, "rev-vdW-DF2": 1.99, "RPBE": 1.99, "ωB97M-V on a cluster": 2.31}, "agreement": "The slab's 3 methods with dispersion agree on the sign, and span 0.33 eV, or 14% of r²SCAN+rVV10's value. RPBE, without dispersion, has the same sign as r²SCAN+rVV10.", "zero_point_term_to_add_eV": {"r²SCAN+rVV10": -0.04}}, {"quantity": "desorption energy of what leaves", "definition": "The energy of the products apart less that of the path's end. It includes the surface's relaxation afterwards, and no barrier to it was searched for.", "eV": {"r²SCAN+rVV10": 0.14, "HSE06-D3(BJ)": 0.18, "rev-vdW-DF2": 0.1, "RPBE": -0.17, "ωB97M-V on a cluster": 0.19}, "agreement": "The slab's 3 methods with dispersion agree on the sign, and span 0.08 eV, or 57% of r²SCAN+rVV10's value. RPBE, without dispersion, has the opposite sign to r²SCAN+rVV10.", "zero_point_term_to_add_eV": {"r²SCAN+rVV10": -0.03}}], "rate_constants": {"about": "log₁₀ of rates in s⁻¹ over one saddle at one site, by harmonic transition-state theory. Each takes its method's energies, and r²SCAN+rVV10's quantum vibrations of the atoms that the zero-point terms cover, with those under 50 cm⁻¹ raised to that. The spread is that of the methods with dispersion. It isn't the whole error, since tunnelling, other paths, anharmonic motion and the other atoms' entropy are left out. None is given where a barrier is too low for the theory, or from a molecule that the method binds by under 3kT. They haven't been checked against measurements, and aren't rates of growth or etching.", "tables": [{"of": "From the surface before the step over the saddle. The products lie above this saddle, so the whole step can be far slower.", "rates": [{"celsius": 300, "log10_per_second": {"r²SCAN+rVV10": -5.9, "HSE06-D3(BJ)": -5.3, "rev-vdW-DF2": -3.1, "RPBE": -2.8, "ωB97M-V on a cluster": -5.9}, "spread_in_decades": 2.8}, {"celsius": 400, "log10_per_second": {"r²SCAN+rVV10": -2.9, "HSE06-D3(BJ)": -2.3, "rev-vdW-DF2": -0.5, "RPBE": -0.2, "ωB97M-V on a cluster": -2.8}, "spread_in_decades": 2.4}, {"celsius": 500, "log10_per_second": {"r²SCAN+rVV10": -0.6, "HSE06-D3(BJ)": -0.1, "rev-vdW-DF2": 1.5, "RPBE": 1.7, "ωB97M-V on a cluster": -0.5}, "spread_in_decades": 2.1}]}]}, "states": {"about": "All of these are r²SCAN+rVV10's, unless a key names another method. An atom's number is its place in the cell, and a bonded neighbour is any atom within about 1.3 times the sum of the covalent radii, which at a saddle can be a mere contact. Energies count from the surface before the step, with any arriving gas far away. An imaginary wavenumber is from DFT's curvature along a direction that the optimiser's model gave, so its size is a lower limit. Stiff vibrations are the harmonic ones above 1300 cm⁻¹, of the atoms around the reacting bonds alone. Bader's charges are left out where their basins were doubtful, and on a slab with covalent bonds between like atoms, where their signs can mislead. Löwdin's are on another scale, and are too positive by the electrons that their orbitals miss, as their mean shows. A slab's gap and edges are those of the whole thin slab at its k-points, surface states and underside included, so they aren't the material's own. Those points omit Γ, so they can overstate even the slab's gap, and serve only to compare states. Where a molecule has no bound empty level, its LUMO is a state of its box. The dipole is the whole cell's, and is positive where its positive end is on top.", "in_order": [{"state": "the surface before the step", "is": "a minimum", "energy_eV": 0.0, "lengths_Å": {"Cl160–H159": 3.71, "Si12–H159": 1.49, "Si12–Cl160": 3.79, "Ge11–Cl160": 2.19}, "stiff_vibrations_per_cm": [2168], "bonded_neighbours_Å": {"Ge11": "Cl160 2.19, Ge23 2.45, Ge27 2.45, Si12 2.46", "Si12": "H159 1.49, Ge28 2.40, Ge24 2.40, Ge11 2.46", "H159": "Si12 1.49", "Cl160": "Ge11 2.19"}, "loewdin_charges_e": {"Ge11": 0.29, "Si12": 0.21, "H159": -0.04, "Cl160": -0.28, "mean of all atoms": 0.03}, "gap_eV": {"r²SCAN+rVV10": 1.77, "HSE06-D3(BJ)": 2.16}, "band_edges_from_the_vacuum_eV": {"r²SCAN+rVV10": {"highest_filled": -5.27, "lowest_empty": -3.5}, "HSE06-D3(BJ)": {"highest_filled": -5.45, "lowest_empty": -3.29}}, "dipole_e_Å": -0.03}, {"state": "the path's start", "is": "a minimum", "energy_eV": 0.0, "lengths_Å": {"Cl160–H159": 3.71, "Si12–H159": 1.49, "Si12–Cl160": 3.79, "Ge11–Cl160": 2.19}}, {"state": "the saddle", "is": "a saddle", "energy_eV": 2.33, "lengths_Å": {"Cl160–H159": 1.28, "Si12–H159": 3.96, "Si12–Cl160": 4.26, "Ge11–Cl160": 3.05}, "angles_deg": {"Si12–H159–Cl160": 95, "Ge11–Cl160–H159": 87}, "imaginary_wavenumber_per_cm": 112, "stiff_vibrations_per_cm": [2916], "bonded_neighbours_Å": {"Ge11": "Si12 2.42, Ge23 2.44, Ge27 2.44", "Si12": "Ge11 2.42, Ge28 2.45, Ge24 2.45", "H159": "Cl160 1.28", "Cl160": "H159 1.28"}, "loewdin_charges_e": {"Ge11": 0.19, "Si12": -0.1, "H159": 0.28, "Cl160": -0.1, "mean of all atoms": 0.03}, "gap_eV": {"r²SCAN+rVV10": 1.36, "HSE06-D3(BJ)": 1.73}, "dipole_e_Å": 0.25}, {"state": "the path's end", "is": "a minimum", "energy_eV": 2.32, "lengths_Å": {"Cl160–H159": 1.29, "Si12–H159": 4.44, "Si12–Cl160": 4.34, "Ge11–Cl160": 3.08}, "stiff_vibrations_per_cm": [2831], "bonded_neighbours_Å": {"Ge11": "Si12 2.42, Ge23 2.44, Ge27 2.45", "Si12": "Ge11 2.42, Ge28 2.45, Ge24 2.45", "H159": "Cl160 1.29", "Cl160": "H159 1.29"}, "loewdin_charges_e": {"Ge11": 0.2, "Si12": -0.08, "H159": 0.27, "Cl160": -0.11, "mean of all atoms": 0.03}, "gap_eV": {"r²SCAN+rVV10": 1.33, "HSE06-D3(BJ)": 1.71}, "dipole_e_Å": 0.16}, {"state": "the surface after the step", "is": "a minimum", "bonded_neighbours_Å": {"Ge11": "Si12 2.42, Ge23 2.52, Ge27 2.52", "Si12": "Ge24 2.38, Ge28 2.38, Ge11 2.42"}, "loewdin_charges_e": {"Ge11": -0.14, "Si12": 0.28, "mean of all atoms": 0.03}, "gap_eV": {"r²SCAN+rVV10": 1.12, "HSE06-D3(BJ)": 1.49}, "band_edges_from_the_vacuum_eV": {"r²SCAN+rVV10": {"highest_filled": -5.08, "lowest_empty": -3.96}, "HSE06-D3(BJ)": {"highest_filled": -5.24, "lowest_empty": -3.75}}, "dipole_e_Å": 0.13}, {"state": "the leaving gas", "is": "a molecule of HCl", "lengths_Å": {"Cl160–H159": 1.28}, "stiff_vibrations_per_cm": [2973], "bonded_neighbours_Å": {"H159": "Cl160 1.28", "Cl160": "H159 1.28"}, "loewdin_charges_e": {"H159": 0.28, "Cl160": -0.19, "mean of all atoms": 0.05}, "homo_lumo_gap_eV": {"r²SCAN+rVV10": 7.77, "HSE06-D3(BJ)": 8.29}}]}, "structures": {"about": "Positions in Å of the reacting groups and the atoms that hold them, with the vacuum along +z. The slab is periodic in its plane, so two bonded atoms may be printed a cell apart. The minima and saddles are r²SCAN+rVV10's.", "the path's start": "Ge11 8.81 8.00 15.26; Si12 11.27 8.00 15.29; Ge23 8.11 5.98 14.06; Ge24 11.88 6.02 14.08; Ge27 8.11 10.02 14.06; Ge28 11.88 9.98 14.08; H159 11.73 8.00 16.71; Cl160 8.07 8.00 17.32", "the saddle": "Ge11 9.10 8.00 14.95; Si12 11.42 8.01 15.63; Ge23 8.11 5.95 14.07; Ge24 11.87 6.11 14.13; Ge27 8.12 10.04 14.05; Ge28 11.87 9.89 14.12; H159 8.40 9.32 17.83; Cl160 7.67 8.27 17.64", "the path's end": "Ge11 9.11 8.00 14.97; Si12 11.43 8.00 15.63; Ge23 8.10 5.96 14.08; Ge24 11.87 6.11 14.13; Ge27 8.12 10.03 14.02; Ge28 11.88 9.88 14.12; H159 7.75 9.83 17.30; Cl160 7.60 8.58 17.59"}, "notes_on_the_results": {"doubts": ["At the saddle none of the step's own bonds is clearly forming or breaking: each is either well beyond a bond's length or little changed by the unstable mode, in which H159 moves most. So it's either a very loose saddle or that of another motion on the way, such as a group's turning. Values that rest on it are this path's, and a better path may lie lower."]}, "run_times": ["relaxations with the learned potential PET-MAD and D3(BJ) (160 atoms): 28 s on 8 vCPUs (AMD EPYC).", "search for the step's paths with the learned potential PET-MAD and D3(BJ) (160 atoms): 2,615 s on 16 vCPUs (Intel Xeon).", "r²SCAN+rVV10 relaxation in our DFT code, with the learned potential PET-MAD choosing the steps, 4 runs (158 to 160 atoms): 146 to 395 s each on 16 vCPUs (AMD EPYC, Intel Xeon).", "r²SCAN+rVV10 single point in our DFT code, with a search for lower electronic states, 8 runs (158 to 160 atoms): 297 to 1,294 s each on 16 vCPUs (AMD EPYC, Intel Xeon, Intel Xeon 6975P-C, Intel Xeon Platinum 8259CL).", "r²SCAN+rVV10 search for saddles and their ends in our DFT code, with the learned potential PET-MAD choosing the steps (160 atoms): 7,305 s on 16 vCPUs (Intel Xeon).", "r²SCAN+rVV10 relaxation of a molecule in our DFT code, with the learned potential PET-MAD choosing the steps (2 atoms): 25 s on 8 vCPUs (AMD EPYC).", "r²SCAN+rVV10 single point of a molecule in our DFT code, with a search for lower electronic states (2 atoms): 41 s on 8 vCPUs (Intel Xeon).", "rev-vdW-DF2 single point of a molecule in our DFT code, with a search for lower electronic states (2 atoms): 14 s on 8 vCPUs (AMD EPYC).", "RPBE single point of a molecule in our DFT code, with a search for lower electronic states (2 atoms): 18 s on 8 vCPUs (Intel Xeon).", "HSE06-D3(BJ) single point of a molecule in our DFT code, with a search for lower electronic states (2 atoms): 15 s on 8 vCPUs (AMD EPYC).", "rev-vdW-DF2 single point in our DFT code, with a search for lower electronic states (160 atoms): 187 s on 16 vCPUs (AMD EPYC).", "RPBE single point in our DFT code, with a search for lower electronic states (160 atoms): 476 s on 16 vCPUs (Intel Xeon).", "HSE06-D3(BJ) single point in our DFT code, with a search for lower electronic states (160 atoms): 41 s on one H100.", "rev-vdW-DF2 single points on 3 structures in our DFT code, with a search for lower electronic states (160 atoms): 674 s on 16 vCPUs (AMD EPYC).", "RPBE single points on 3 structures in our DFT code, with a search for lower electronic states (160 atoms): 981 s on 16 vCPUs (Intel Xeon).", "HSE06-D3(BJ) single points on 3 structures in our DFT code, with a search for lower electronic states (160 atoms): 118 s on one H100.", "r²SCAN+rVV10 force constants by finite differences in our DFT code, 4 runs (158 to 160 atoms): 951 to 7,059 s each on 16 vCPUs (Intel Xeon, Intel Xeon 6975P-C).", "r²SCAN+rVV10 force constants by finite differences in our DFT code (2 atoms): 70 s on 8 vCPUs (Intel Xeon).", "single points of a molecule or a capped cluster in HSE06-D3(BJ), ωB97M-V, r²SCAN+rVV10, in a triple-zeta basis, in our DFT code, 5 runs (2 to 23 atoms): 7 to 110 s each on 8 vCPUs (Intel Xeon)."]}